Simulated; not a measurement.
{"formula": "Cs2TlAgBr6", "space_group": "Fm-3m", "property": "relaxed structure and ground state", "method": {"name": "rVV10", "program": "VASP 6.6.1", "in_general": "The crystal is relaxed with density functional theory in VASP, a plane-wave PAW code, using rVV10, a nonlocal van der Waals functional, with spin. DFT starts from a learned potential's guess (PET-MAD or PET-OMat) where that lies near the starting structure, and from the starting structure too where the guess goes far. A few collinear magnetic orders are tried wherever a moment survives, and the relaxation keeps the starting symmetry unless such an order lowers it. All this is at 0 K, for perfectly ordered crystals, without zero-point energy, spin–orbit coupling or a Hubbard U. VASP gives the energies, forces and stresses, and our own optimiser moves the atoms and the cell, with the stress corrected for the finite cutoff."}, "structure": {"cell": {"a": 11.217}, "sites": [["Cs", "8c", 0.25, 0.25, 0.25], ["Tl", "4a", 0, 0, 0], ["Ag", "4b", 0.5, 0.5, 0.5], ["Br", "24e", 0.2538, 0, 0]], "relaxed_in": "rVV10", "starting_structure": "a calculated one from the Materials Project", "before_relaxation": {"space_group": "Fm-3m", "cell": {"a": 11.148}, "sites": [["Cs", "8c", 0.25, 0.25, 0.25], ["Tl", "4a", 0, 0, 0], ["Ag", "4b", 0.5, 0.5, 0.5], ["Br", "24e", 0.2515, 0, 0]]}}, "values": {"volume_Å3_per_atom": 35.29, "density_g_per_cm3": 4.98, "formation_energy_eV_per_atom": -1.054, "band_gap_eV": 0.0, "magnetic_order": "none"}, "notes_on_the_results": {"notes": ["Relaxed Cs₂TlAgBr₆: space group Fm-3m, 10 atoms in the primitive cell, 35.29 Å³ per atom, 4.98 g/cm³", "Neighbours: Cs has 12 Br at 3.97 Å [CsBr₁₂ cuboctahedron]. Tl has 6 Br at 2.85 Å [TlBr₆ octahedron]. Ag has 6 Br at 2.76 Å [AgBr₆ octahedron]. Br has 1 Ag at 2.76 Å, 1 Tl at 2.85 Å (Ag–Br–Tl 180°) and 4 Cs at 3.97 Å.", "Formation energy: −1.054 eV per atom, from bcc Cs (space group Im-3m), hcp Tl (space group P6_3/mmc), fcc Ag (space group Fm-3m) and solid Br₂ (space group Cmce).", "Magnetism: no moments. No lower state came from starting with parallel spins.", "Band gap (rVV10): none, as the valence and conduction bands overlap, by at least 0.28 eV. The density of states at the Fermi level, averaged over about 0.1 eV, is 0.24 per eV per atom."]}, "run_times": {"this_calculation": ["VASP, rVV10 single point, 3 runs (10 atoms, light settings): from 32 s (4×4×4 k-mesh) to 59 s (4×4×4 k-mesh, spin-polarised) on 16 vCPUs (AMD EPYC), summing to 2.1 min.", "The learned potential PET-OMat, finite-difference Hessian to precondition DFT's relaxation, 2 runs (10 atoms): 7 to 10 s each on 4 vCPUs (Intel Xeon).", "VASP, rVV10 relaxation, 2 runs (10 atoms): 3.1 min (5×5×5 k-mesh, 3 steps) and 3.5 min (4×4×4 k-mesh, 5 steps) on 16 vCPUs (AMD EPYC).", "VASP, rVV10 single point with band energies (10 atoms, 5×5×5 k-mesh, bands at 119 k-points): 9.9 min on 16 vCPUs (AMD EPYC).", "Together these used 5.0 vCPU-hours."]}}